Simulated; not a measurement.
{"formula": "Na2CuSi4O10", "space_group": "P-1", "property": "magnetic ordering temperature, exchange couplings and magnons", "method": {"name": "r²SCAN+U (U = 3 eV on Cu) fit to collinear orders' energies, with a classical Monte Carlo", "program": "The DFT code and UppASD 6.0.2", "known_error": "Our tests had too few crystals with such spins to give its error."}, "notes": ["These values belong to the calculated collinear order, which may well not be the real one, and another order would have others.", "The couplings are from the energies of collinear orders, with the relaxed crystal held. 17 runs were made, in cells of up to 68 atoms. The k-meshes have 12 to 24 points.", "Without a U, this fit gave KCuF₃ five times its measured temperature, so with spins on Cu its temperatures may be far too high.", "The model leaves out anisotropy, which can hold a collinear order against a small gain.", "The Curie–Weiss temperature is much rougher than an ordering temperature, and can have the wrong sign where couplings compete.", "A coupling's neighbours are the number of such pairs that an atom of its first site has, on average.", "With the same couplings, quantum spins S would have mean-field and Curie–Weiss temperatures (S + 1)/S times as large as these classical ones.", "With a U the couplings and magnons may still be too strong. Classical spins order too low, which can hide that in the temperature.", "The remaining notes are on the crystal's structure and ground state.", "In our tests on ten oxides and oxychlorides of divalent Cu, the gap in r²SCAN with a U missed measured ones by 0.4 eV on average, and was from 1.0 too narrow to 0.4 too wide.", "r²SCAN+U can choose the wrong magnetic order, or give one to a crystal that really has none."], "caution": "Some of these results are doubtful; see the notes after them.", "values": {"neel_temperature_K": null, "mean_field_temperature_K": null, "curie_weiss_temperature_K": -0.99, "model_keeps_the_order": false, "magnon_bandwidth_meV": null, "mean_spins_with_what_they_induce_μB": {"Cu": 1.0}, "chief_couplings": [{"pair": "Cu–Cu", "distance_Å": 3.34, "neighbours": 1, "spins": "opposed", "J_meV": -0.06}, {"pair": "Cu–Cu", "distance_Å": 4.99, "neighbours": 1, "spins": "opposed", "J_meV": -0.02}, {"pair": "Cu–Cu", "distance_Å": 5.75, "neighbours": 1, "spins": "opposed", "J_meV": 0.02}, {"pair": "Cu–Cu", "distance_Å": 6.91, "neighbours": 1, "spins": "opposed", "J_meV": -0.05}, {"pair": "Cu–Cu", "distance_Å": 6.94, "neighbours": 2, "spins": "parallel", "J_meV": -0.05}, {"pair": "Cu–Cu", "distance_Å": 7.72, "neighbours": 1, "spins": "opposed", "J_meV": -0.03}]}, "structure": {"cell": {"a": 6.936, "b": 7.604, "c": 9.738, "alpha": 105.68, "beta": 98.63, "gamma": 115.1}, "sites": [["Na", "2i", 0.1864, 0.2762, 0.0241], ["Na", "2i", 0.1839, 0.6425, 0.4207], ["Cu", "2i", 0.3153, 0.362, 0.5734], ["Si", "2i", 0.0643, 0.8713, 0.7509], ["Si", "2i", 0.2752, 0.6457, 0.8535], ["Si", "2i", 0.3552, 0.1075, 0.2643], ["Si", "2i", 0.4554, 0.7485, 0.1917], ["O", "2i", 0.0356, 0.2772, 0.4197], ["O", "2i", 0.101, 0.0514, 0.1808], ["O", "2i", 0.1106, 0.7509, 0.8591], ["O", "2i", 0.1664, 0.4328, 0.7154], ["O", "2i", 0.2907, 0.093, 0.797], ["O", "2i", 0.319, 0.6133, 0.0124], ["O", "2i", 0.343, 0.8875, 0.2629], ["O", "2i", 0.4309, 0.582, 0.2662], ["O", "2i", 0.4619, 0.2803, 0.4284], ["O", "2i", 0.4854, 0.177, 0.1458]], "relaxed_in": "r²SCAN+U (U = 3 eV on Cu)", "starting_structure": "a measured one from the Crystallography Open Database"}, "ground_state": {"method": "r²SCAN+U", "program": "dft", "energy_above_hull_meV_per_atom": 2, "magnetic_order": "antiferromagnetic", "kind_of_order_is_decided_in_this_method": false}, "notes_on_the_results": {"notes": ["They are fitted to E = −Σ J e·e over pairs of unit vectors, so a positive J favours parallel spins. There are 6 couplings, out to 7.7 Å, which take in those of longer bonds. The fit misses the energies by 0.00 meV per spin, where those energies span 0.26 meV per spin. One of the orders lies 0.11 meV per spin below the calculated order.", "All of one atom's couplings add up to: Cu +0.04 meV. In such a sum each counts as positive where it favours this order. In the model, parallel spins lie 0.15 meV per spin above this order, with the structure held.", "Cooled in UppASD, the model ends in another collinear order, 0.11 meV per spin below this order. That gain is 85.6% of the cooled state's energy. In that state the Cu–Cu pairs at 4.99 Å that are opposed in this order have a mean cosine of +1.00, and the Cu–Cu pairs at 6.94 Å that are parallel in this order have a mean cosine of −1.00.", "In a classical Monte Carlo (UppASD) the cooled state orders at 0.64 K, against 0.99 K in mean field. Since that state isn't the collinear order that was calculated, neither of its temperatures is given as a value.", "The remaining notes are on the crystal's structure and ground state.", "The magnetic order is undecided, since the lowest states are too close to rank with confidence.", "The gap depends on the order: in r²SCAN+U and on the same k-points, another state, with a net moment of 1.0 μB per formula unit, has a gap that is 0.06 eV narrower."]}, "run_times": {"this_property": ["r²SCAN+U single point, 17 runs (spin-polarised): from 14 s (34 atoms, 24 k-points) to 36 s (68 atoms, 18 k-points) on 16 vCPUs (AMD EPYC), summing to 6.9 min.", "UppASD, classical Heisenberg Monte Carlo temperature scan with the model's ground state (2 spins and 7 couplings per cell, supercells of some thousands of spins): 20 s on 16 vCPUs (AMD EPYC).", "Together these used 1.9 vCPU-hours."]}}